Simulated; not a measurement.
{"formula": "Ni12Cu2Si7", "space_group": "P-6", "property": "relaxed structure and formation energy", "method": {"name": "r²SCAN", "program": "dft", "known_error": "On alloys and other crystals with few anions or none in our tests, it missed measured formation enthalpies by 0.05 eV per atom and volumes by 1.5% on average. Its competing phases and elements may have used any of our builds. Put on one zero, their energies agreed within 0.13 meV per atom in nine of ten, but about one magnetic run in fifty ended in another state."}, "notes": ["A learned potential took the relaxation's first steps, and DFT finished it. No distortion of lower symmetry was looked for, except any that an order of spins or orbitals brings, so the crystal may be unstable against one.", "The hull is built from a list of measured and predicted phases of these elements, in the same method. Most of those were relaxed by a learned potential and then loosely by DFT, which in a few left the potential's cell as it was.", "In our tests the cohesive energies of 22 transition metals missed by 0.4 eV per atom on average, and a compound carries its elements' errors in proportion.", "The states at the Fermi level are averaged over about 0.1 eV.", "A label such as Ni1 counts that element's sites, in the structure's order.", "The formation energy is relative to ferromagnetic fcc Ni, fcc Cu and diamond Si.", "Our list of phases has no other structure of this formula, so none was compared."], "values": {"formation_energy_eV_per_atom": -0.444, "energy_above_hull_meV_per_atom": 26, "cohesive_energy_eV_per_atom": 5.03, "band_gap_eV": 0.0, "states_at_fermi_level_per_eV_per_atom": 0.33, "unenhanced_sommerfeld_coefficient_mJ_per_K2_per_mol_of_atoms": 0.77, "density_g_per_cm3": 7.43, "volume_Å3_per_atom": 10.94, "magnetic_order": "none", "dimensions_of_bonding": 3, "is_polar": false, "nearest_neighbours_Å": {"Ni–Si": 2.23, "Ni–Cu": 2.64}, "neighbours": {"Ni1 and Ni3": "4 Si at 2.23 to 2.36 Å, 6 Ni at 2.49 to 2.68 Å and 2 Cu at 2.64 Å [anticuboctahedron]", "Ni2": "4 Si (1 at 2.25, 2 at 2.28 and 1 at 2.33 Å) and 8 Ni (2 at 2.49, 4 at 2.54 and 2 at 2.68 Å) [anticuboctahedron]", "Ni4": "5 Si (2 at 2.38, 1 at 2.40 and 2 at 2.46 Å) and 8 Ni (4 at 2.54, 2 at 2.59 and 2 at 2.68 Å)", "Cu1 and Cu2": "6 Ni at 2.64 Å, 6 Si at 2.65 to 2.66 Å and 2 Cu at 2.68 Å", "Si1": "9 Ni (3 at 2.25 and 6 at 2.46 Å) and 2 Si at 2.68 Å", "Si2": "7 Ni at 2.28 to 2.38 Å, 2 Cu at 2.66 Å and 2 Si at 2.68 Å", "Si3": "7 Ni at 2.23 to 2.40 Å and 2 Cu at 2.65 Å"}, "lowest_mixture_of_other_formulas": [{"formula": "Ni2Si", "space_group": "Pnma", "share_of_atoms": 0.786, "formation_energy_eV_per_atom": -0.529, "structure_is_from": "the Materials Project"}, {"formula": "Cu4Si", "space_group": "P2_13", "share_of_atoms": 0.119, "formation_energy_eV_per_atom": -0.081, "structure_is_from": "our own calculations"}, {"formula": "NiSi", "space_group": "Pnma", "share_of_atoms": 0.095, "formation_energy_eV_per_atom": -0.475, "structure_is_from": "the Materials Project"}], "energy_above_that_mixture_meV_per_atom": 26}, "structure": {"cell": {"a": 9.948, "c": 2.681}, "sites": [["Ni", "3j", 0.1275, 0.4202, 0], ["Ni", "3j", 0.4092, 0.2442, 0], ["Ni", "3k", 0.0475, 0.7992, 0.5], ["Ni", "3k", 0.5129, 0.0981, 0.5], ["Cu", "1a", 0, 0, 0], ["Cu", "1d", "1/3", "2/3", 0.5], ["Si", "1e", "2/3", "1/3", 0], ["Si", "3j", 0.0847, 0.625, 0], ["Si", "3k", 0.2482, 0.0416, 0.5]], "relaxed_in": "r²SCAN", "before_relaxation": {"source": "a calculated one from the Alexandria database", "space_group": "P-6", "cell": {"a": 10.006, "c": 2.75}, "sites": [["Ni", "3j", 0.1287, 0.421, 0], ["Ni", "3j", 0.4091, 0.2439, 0], ["Ni", "3k", 0.0475, 0.8002, 0.5], ["Ni", "3k", 0.5126, 0.0971, 0.5], ["Cu", "1a", 0, 0, 0], ["Cu", "1d", "1/3", "2/3", 0.5], ["Si", "1e", "2/3", "1/3", 0], ["Si", "3j", 0.0831, 0.6248, 0], ["Si", "3k", 0.25, 0.042, 0.5]]}}, "notes_on_the_results": {"notes": ["The relaxed crystal is itself among the listed phases, one from Alexandria.", "No lower state came from starting with parallel spins."]}, "run_times": {"relaxation_and_ground_state": ["The learned potential PET-OMat, first guess at the structure, which DFT may not use (21 atoms): 9 s on 4 vCPUs (AMD EPYC).", "r²SCAN single point, 2 runs (21 atoms): 43 s (208 k-points, light settings) and 72 s (81 k-points, spin-polarised) on 4 vCPUs (Intel Xeon).", "r²SCAN single point, 3 runs (21 atoms): from 17 s to 42 s (both of those: 208 k-points, spin-polarised, light settings) on 16 vCPUs, summing to 84 s.", "r²SCAN relaxation (21 atoms, 224 k-points, 6 steps): 25 s on 16 vCPUs (Intel Xeon).", "r²SCAN single point with band energies (21 atoms, 240 k-points, bands at 145 k-points): 48 s on 16 vCPUs (Intel Xeon).", "Together these used 50 vCPU-minutes."]}}